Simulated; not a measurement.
{"formula": "Eu2ZnP2", "space_group": "Cmc2_1", "property": "magnetic moments under pressure", "method": {"name": "r²SCAN, from cells of slightly less and more volume with the shape and atoms relaxed, at 0 K", "program": "dft", "known_error": "In our tests of r²SCAN on three strongly magnetic metals, the net moment's fall with pressure was within 12% of the measured one in two of them, but three times too small in YFe₂, and in 29 crystals whose d ln m/d ln V was 1 or more, another meta-GGA found no magnetic order in half, and typically differed by a factor of two in the rest."}, "notes": ["The remaining notes are on the crystal's structure and ground state.", "r²SCAN can make the volume of a compound of divalent Eu 5% too small.", "r²SCAN can choose the wrong magnetic order in a metal."], "caution": "The crystal's structure or ground state is in some doubt; see the notes after the results.", "structure": {"cell": {"a": 4.129, "b": 15.745, "c": 7.221}, "sites": [["Eu", "4a", 0, 0.0354, 0], ["Eu", "4a", 0, 0.2055, 0.3317], ["Zn", "4a", 0, 0.4042, 0.1459], ["P", "4a", 0, 0.1674, 0.7274], ["P", "4a", 0, 0.4384, 0.7977]], "relaxed_in": "r²SCAN", "starting_structure": "a measured one from the Crystallography Open Database"}, "values": {"log_moment_slope_with_log_volume": 0.01, "hydrostatic_bulk_modulus_GPa": 54.3}, "ground_state": {"method": "r²SCAN", "program": "dft", "energy_above_hull_meV_per_atom": 0, "magnetic_order": "ferromagnetic"}, "notes_on_the_results": {"notes": ["With 2% less and more volume (steps of 0.02 in ln V), and the shape and atoms relaxed, in the same magnetic order, the pressure changes by +1.13 and −1.04 GPa, which is a bulk modulus of 54.3 GPa. Each 1% of volume changes a by 0.23%, b by 0.35% and c by 0.42%.", "The integral of the spin density's size, which is 2.86 μB per atom, changes by −0.02% when squeezed and by +0.01% when stretched, so d ln m/d ln V is 0.01. The net moment changes by −0.001 and +0.001 μB per formula unit.", "The remaining notes are on the crystal's structure and ground state.", "r²SCAN puts europium's filled 4f states too high, which often closes a gap, and then makes its magnetic order unreliable. In that functional the crystal's electrons nearly fill whole bands, so the real one may well be a semiconductor."]}, "run_times": {"this_property": ["r²SCAN relaxation in a fixed cell, 8 runs (10 atoms, 384 k-points, spin-polarised): from 52 s (2 steps) to 1.7 min (4 steps) on 16 vCPUs (AMD EPYC), summing to 9.9 min."]}}